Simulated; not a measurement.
{"material": "amorphous Si₀.₆Pr₀.₄O₁.₈ on GaN", "family": "amorphous insulators on GaN and silicon carbide", "design": {"channel": "GaN", "host": "Si", "guest": "Pr", "share": 0.4, "nitrogen": 0}, "what": "one periodic stack of amorphous Si₀.₆Pr₀.₄O₁.₈ and GaN(0001), with two interfaces", "formula": "Ga120Pr16H18N120O81Si24", "method": "Quenched from the melt with the learned potential PET-MAD, and partly relaxed in r²SCAN (our DFT code) with the channel's inner planes held. The barriers use this stack's line-up, HSE06 edges for the channel, and dielectric-dependent PBE0 edges for the vibrating glass. The channel is two mirrored halves, whose backs are capped with hydrogen and face each other across a gap.", "check_against_measurements": {"summary": "Barriers for holes were compared with 18 photoemission values from three groups, mostly of simple oxides on GaN. A change of insulator within one group's values was 0.63 eV off, against 1.03 eV for predicting no change, but among the metal oxides alone it was hardly better than predicting no change. Barriers for electrons failed the same check (1.6 eV off, no better than no change), and oxynitrides, the interface's own dipole and the other properties are unchecked.", "properties": {"barrier for holes": {"bar": "missed, with an error in a change of 0.63 eV, where 0.5 was allowed and predicting no change gives 1.03", "least_change_taken_as_resolved": "0.65 eV"}}, "failed": {"barrier for electrons": "an error in a change of 1.63 eV, against a bar of 0.50 and 1.60 for predicting no change"}}, "known_limit": "Against 12 measured cases on GaN and SiC, ten of this method's conduction edges were within about 0.8 eV, as often high as low. MgO's was about 3 eV too low, and that of an oxide of Al and Ti 1.5 eV too high. So a change in the barrier for electrons between insulators was no better than predicting none. Where our DFT code holds a lanthanide's 4f shell in the core, it uses pslibrary's PAW files with an added f projector. That projector was set by agreement with VASP, so a repeat in VASP isn't wholly independent.", "caveats": ["The learned potential treated Pr as La. DFT has Pr with its 4f shell in the core, so the edges leave out any 4f levels.", "By our own rule, a cell is partly crystallised if its cations' strongest Bragg peak is over half a perfect crystal's. Glassy ones have 0.15 to 0.4 of it, and some lie between.", "The hybrid's gaps of these glasses can miss those of real films by about 2 eV either way. Silica's is 9.9 eV against a measured 8.9 (Afanas'ev and Stesmans, 2000), and MgO's barriers on GaN are 2.3 eV for holes and 0.1 for electrons, against a measured 1.2 and 2.8 (Supardan and colleagues, 2019)."], "against_photoemission": "This very pair wasn't compared. In the check's SiO₂ on GaN, the barrier for holes is within 0.1 eV of the median of 2 series of measurements (whose values span 1.2 eV). This design may miss by another amount.", "quench_ps": 13.8, "partly_crystallised": false, "strongest_bragg_peak_of_the_cations": 0.269, "barriers_ev": {"electrons": 2.913, "holes": 1.13}, "r2scan_gap_at_one_k_point_ev": 1.99, "largest_force_left_ev_angstrom": 0.037, "structure_from_learned_potential": {"lattice_angstrom": [[9.567, 5.524, 0.0], [-9.567, 5.524, 0.0], [0.0, 0.0, 46.72]], "sites_fractional": [["Ga", 0.0039, 0.5082, 0.6008], ["Ga", 0.1675, 0.8302, 0.603], ["Ga", 0.9842, 0.9759, 0.6024], ["Ga", 0.1707, 0.3304, 0.5958], ["Ga", 0.3357, 0.6661, 0.5985], ["Ga", 0.3334, 0.1599, 0.5962], ["Ga", 0.497, 0.4869, 0.6022], ["Ga", 0.6621, 0.8262, 0.5999], ["Ga", 0.5024, 0.9967, 0.598], ["Ga", 0.6684, 0.3263, 0.6024], ["Ga", 0.8253, 0.6538, 0.6008], ["Ga", 0.8303, 0.1628, 0.6013], ["N", 0.1724, 0.6697, 0.5862], ["N", 0.3337, 0.9954, 0.5858], ["N", 0.1588, 0.1538, 0.5902], ["N", 0.3348, 0.4965, 0.5861], ["N", 0.5015, 0.8293, 0.5852], ["N", 0.5012, 0.3264, 0.5869], ["N", 0.6592, 0.6594, 0.5869], ["N", 0.8307, 0.9952, 0.5877], ["N", 0.6693, 0.1644, 0.5851], ["N", 0.8319, 0.4908, 0.5863], ["N", 0.9975, 0.8204, 0.5872], ["N", 0.0029, 0.334, 0.5894], ["Ga", 0.1673, 0.6679, 0.5449], ["Ga", 0.3333, 0.9978, 0.5442], ["Ga", 0.1647, 0.1636, 0.5444], ["Ga", 0.3353, 0.5012, 0.5442], ["Ga", 0.5009, 0.8331, 0.5441], ["Ga", 0.5024, 0.334, 0.5448], ["Ga", 0.6659, 0.6659, 0.5451], ["Ga", 0.8324, 0.9994, 0.5454], ["Ga", 0.6671, 0.1673, 0.5445], ["Ga", 0.8326, 0.4984, 0.5451], ["Ga", 0.9999, 0.8307, 0.5455], ["Ga", 0.9985, 0.3338, 0.5452], ["N", 0.0, 0.5, 0.5313], ["N", 0.1667, 0.8333, 0.5313], ["N", 0.0, 0.0, 0.5313], ["N", 0.1667, 0.3333, 0.5313], ["N", 0.3333, 0.6667, 0.5313], ["N", 0.3333, 0.1667, 0.5313], ["N", 0.5, 0.5, 0.5313], ["N", 0.6667, 0.8333, 0.5313], ["N", 0.5, 0.0, 0.5313], ["N", 0.6667, 0.3333, 0.5313], ["N", 0.8333, 0.6667, 0.5313], ["N", 0.8333, 0.1667, 0.5313], ["Ga", 0.0, 0.5, 0.4894], ["Ga", 0.1667, 0.8333, 0.4894], ["Ga", 0.0, 0.0, 0.4894], ["Ga", 0.1667, 0.3333, 0.4894], ["Ga", 0.3333, 0.6667, 0.4894], ["Ga", 0.3333, 0.1667, 0.4894], ["Ga", 0.5, 0.5, 0.4894], ["Ga", 0.6667, 0.8333, 0.4894], ["Ga", 0.5, 0.0, 0.4894], ["Ga", 0.6667, 0.3333, 0.4894], ["Ga", 0.8333, 0.6667, 0.4894], ["Ga", 0.8333, 0.1667, 0.4894], ["N", 0.1667, 0.6667, 0.4757], ["N", 0.3333, 1.0, 0.4757], ["N", 0.1667, 0.1667, 0.4757], ["N", 0.3333, 0.5, 0.4757], ["N", 0.5, 0.8333, 0.4757], ["N", 0.5, 0.3333, 0.4757], ["N", 0.6667, 0.6667, 0.4757], ["N", 0.8333, 1.0, 0.4757], ["N", 0.6667, 0.1667, 0.4757], ["N", 0.8333, 0.5, 0.4757], ["N", 0.0, 0.8333, 0.4757], ["N", 1.0, 0.3333, 0.4757], ["Ga", 0.1667, 0.6667, 0.4338], ["Ga", 0.3333, 1.0, 0.4338], ["Ga", 0.1667, 0.1667, 0.4338], ["Ga", 0.3333, 0.5, 0.4338], ["Ga", 0.5, 0.8333, 0.4338], ["Ga", 0.5, 0.3333, 0.4338], ["Ga", 0.6667, 0.6667, 0.4338], ["Ga", 0.8333, 1.0, 0.4338], ["Ga", 0.6667, 0.1667, 0.4338], ["Ga", 0.8333, 0.5, 0.4338], ["Ga", 0.0, 0.8333, 0.4338], ["Ga", 1.0, 0.3333, 0.4338], ["N", 0.0, 0.5, 0.4201], ["N", 0.1667, 0.8333, 0.4201], ["N", 0.0, 0.0, 0.4201], ["N", 0.1667, 0.3333, 0.4201], ["N", 0.3333, 0.6667, 0.4201], ["N", 0.3333, 0.1667, 0.4201], ["N", 0.5, 0.5, 0.4201], ["N", 0.6667, 0.8333, 0.4201], ["N", 0.5, 0.0, 0.4201], ["N", 0.6667, 0.3333, 0.4201], ["N", 0.8333, 0.6667, 0.4201], ["N", 0.8333, 0.1667, 0.4201], ["Ga", 0.0, 0.5, 0.3782], ["Ga", 0.1667, 0.8333, 0.3782], ["Ga", 0.0, 0.0, 0.3782], ["Ga", 0.1667, 0.3333, 0.3782], ["Ga", 0.3333, 0.6667, 0.3782], ["Ga", 0.3333, 0.1667, 0.3782], ["Ga", 0.5, 0.5, 0.3782], ["Ga", 0.6667, 0.8333, 0.3782], ["Ga", 0.5, 0.0, 0.3782], ["Ga", 0.6667, 0.3333, 0.3782], ["Ga", 0.8333, 0.6667, 0.3782], ["Ga", 0.8333, 0.1667, 0.3782], ["N", 0.1667, 0.6667, 0.3645], ["N", 0.3333, 1.0, 0.3645], ["N", 0.1667, 0.1667, 0.3645], ["N", 0.3333, 0.5, 0.3645], ["N", 0.5, 0.8333, 0.3645], ["N", 0.5, 0.3333, 0.3645], ["N", 0.6667, 0.6667, 0.3645], ["N", 0.8333, 1.0, 0.3645], ["N", 0.6667, 0.1667, 0.3645], ["N", 0.8333, 0.5, 0.3645], ["N", 0.0, 0.8333, 0.3645], ["N", 1.0, 0.3333, 0.3645], ["H", 0.3333, 1.0, 0.3427], ["H", 0.1667, 0.1667, 0.3427], ["H", 0.3333, 0.5, 0.3427], ["H", 0.5, 0.8333, 0.3427], ["H", 0.6667, 0.6667, 0.3427], ["H", 0.6667, 0.1667, 0.3427], ["H", 0.8333, 0.5, 0.3427], ["H", 0.0, 0.8333, 0.3427], ["H", 1.0, 0.3333, 0.3427], ["Ga", 0.996, 0.5011, 0.0003], ["Ga", 0.1675, 0.8318, 0.0016], ["Ga", 0.0068, 0.0008, 0.9994], ["Ga", 0.168, 0.3322, 0.0005], ["Ga", 0.3301, 0.6651, 0.9998], ["Ga", 0.3438, 0.1705, 0.9999], ["Ga", 0.4979, 0.5015, 0.0012], ["Ga", 0.6672, 0.8333, 0.0016], ["Ga", 0.505, 0.9985, 0.0013], ["Ga", 0.6707, 0.3346, 0.9998], ["Ga", 0.8251, 0.6625, 0.0012], ["Ga", 0.8382, 0.1661, 0.996], ["N", 0.1649, 0.6664, 0.0143], ["N", 0.3355, 0.9996, 0.0131], ["N", 0.173, 0.1654, 0.0133], ["N", 0.3313, 0.5008, 0.014], ["N", 0.4981, 0.829, 0.0143], ["N", 0.5044, 0.3368, 0.0139], ["N", 0.6639, 0.6666, 0.0157], ["N", 0.8389, 0.0007, 0.0126], ["N", 0.6722, 0.1676, 0.0128], ["N", 0.8306, 0.5003, 0.0146], ["N", 0.9986, 0.8299, 0.0127], ["N", 0.0001, 0.3339, 0.0129], ["Ga", 0.1664, 0.666, 0.0559], ["Ga", 0.3339, 0.0004, 0.0556], ["Ga", 0.1677, 0.1666, 0.0554], ["Ga", 0.3331, 0.5004, 0.0557], ["Ga", 0.4995, 0.832, 0.0559], ["Ga", 0.5011, 0.3342, 0.0556], ["Ga", 0.6662, 0.6666, 0.0565], ["Ga", 0.8344, 0.0011, 0.0549], ["Ga", 0.6688, 0.1675, 0.055], ["Ga", 0.8329, 0.4998, 0.0559], ["Ga", 0.9994, 0.8329, 0.0555], ["Ga", 0.9994, 0.3329, 0.0548], ["N", 0.0, 0.5, 0.0693], ["N", 0.1667, 0.8333, 0.0693], ["N", 0.0, 0.0, 0.0693], ["N", 0.1667, 0.3333, 0.0693], ["N", 0.3333, 0.6667, 0.0693], ["N", 0.3333, 0.1667, 0.0693], ["N", 0.5, 0.5, 0.0693], ["N", 0.6667, 0.8333, 0.0693], ["N", 0.5, 0.0, 0.0693], ["N", 0.6667, 0.3333, 0.0693], ["N", 0.8333, 0.6667, 0.0693], ["N", 0.8333, 0.1667, 0.0693], ["Ga", 0.0, 0.5, 0.1112], ["Ga", 0.1667, 0.8333, 0.1112], ["Ga", 0.0, 0.0, 0.1112], ["Ga", 0.1667, 0.3333, 0.1112], ["Ga", 0.3333, 0.6667, 0.1112], ["Ga", 0.3333, 0.1667, 0.1112], ["Ga", 0.5, 0.5, 0.1112], ["Ga", 0.6667, 0.8333, 0.1112], ["Ga", 0.5, 0.0, 0.1112], ["Ga", 0.6667, 0.3333, 0.1112], ["Ga", 0.8333, 0.6667, 0.1112], ["Ga", 0.8333, 0.1667, 0.1112], ["N", 0.1667, 0.6667, 0.1249], ["N", 0.3333, 1.0, 0.1249], ["N", 0.1667, 0.1667, 0.1249], ["N", 0.3333, 0.5, 0.1249], ["N", 0.5, 0.8333, 0.1249], ["N", 0.5, 0.3333, 0.1249], ["N", 0.6667, 0.6667, 0.1249], ["N", 0.8333, 1.0, 0.1249], ["N", 0.6667, 0.1667, 0.1249], ["N", 0.8333, 0.5, 0.1249], ["N", 0.0, 0.8333, 0.1249], ["N", 1.0, 0.3333, 0.1249], ["Ga", 0.1667, 0.6667, 0.1668], ["Ga", 0.3333, 1.0, 0.1668], ["Ga", 0.1667, 0.1667, 0.1668], ["Ga", 0.3333, 0.5, 0.1668], ["Ga", 0.5, 0.8333, 0.1668], ["Ga", 0.5, 0.3333, 0.1668], ["Ga", 0.6667, 0.6667, 0.1668], ["Ga", 0.8333, 1.0, 0.1668], ["Ga", 0.6667, 0.1667, 0.1668], ["Ga", 0.8333, 0.5, 0.1668], ["Ga", 0.0, 0.8333, 0.1668], ["Ga", 1.0, 0.3333, 0.1668], ["N", 0.0, 0.5, 0.1805], ["N", 0.1667, 0.8333, 0.1805], ["N", 0.0, 0.0, 0.1805], ["N", 0.1667, 0.3333, 0.1805], ["N", 0.3333, 0.6667, 0.1805], ["N", 0.3333, 0.1667, 0.1805], ["N", 0.5, 0.5, 0.1805], ["N", 0.6667, 0.8333, 0.1805], ["N", 0.5, 0.0, 0.1805], ["N", 0.6667, 0.3333, 0.1805], ["N", 0.8333, 0.6667, 0.1805], ["N", 0.8333, 0.1667, 0.1805], ["Ga", 0.0, 0.5, 0.2224], ["Ga", 0.1667, 0.8333, 0.2224], ["Ga", 0.0, 0.0, 0.2224], ["Ga", 0.1667, 0.3333, 0.2224], ["Ga", 0.3333, 0.6667, 0.2224], ["Ga", 0.3333, 0.1667, 0.2224], ["Ga", 0.5, 0.5, 0.2224], ["Ga", 0.6667, 0.8333, 0.2224], ["Ga", 0.5, 0.0, 0.2224], ["Ga", 0.6667, 0.3333, 0.2224], ["Ga", 0.8333, 0.6667, 0.2224], ["Ga", 0.8333, 0.1667, 0.2224], ["N", 0.1667, 0.6667, 0.2361], ["N", 0.3333, 1.0, 0.2361], ["N", 0.1667, 0.1667, 0.2361], ["N", 0.3333, 0.5, 0.2361], ["N", 0.5, 0.8333, 0.2361], ["N", 0.5, 0.3333, 0.2361], ["N", 0.6667, 0.6667, 0.2361], ["N", 0.8333, 1.0, 0.2361], ["N", 0.6667, 0.1667, 0.2361], ["N", 0.8333, 0.5, 0.2361], ["N", 0.0, 0.8333, 0.2361], ["N", 1.0, 0.3333, 0.2361], ["H", 0.3333, 1.0, 0.2579], ["H", 0.1667, 0.1667, 0.2579], ["H", 0.3333, 0.5, 0.2579], ["H", 0.5, 0.8333, 0.2579], ["H", 0.6667, 0.6667, 0.2579], ["H", 0.6667, 0.1667, 0.2579], ["H", 0.8333, 0.5, 0.2579], ["H", 0.0, 0.8333, 0.2579], ["H", 1.0, 0.3333, 0.2579], ["Si", 0.0138, 0.5969, 0.6696], ["O", 0.9189, 0.2589, 0.7891], ["O", 0.6708, 0.8131, 0.9623], ["O", 0.4303, 0.1883, 0.7193], ["Si", 0.4775, 0.7133, 0.6596], ["O", 0.8079, 0.8054, 0.8201], ["O", 0.7185, 0.0115, 0.7777], ["O", 0.8696, 0.0603, 0.8259], ["O", 0.5004, 0.5274, 0.962], ["O", 0.3403, 0.9206, 0.688], ["O", 0.3664, 0.8721, 0.7906], ["Pr", 0.2331, 0.5041, 0.7146], ["O", 0.1903, 0.2903, 0.8105], ["O", 0.4434, 0.5274, 0.8588], ["Si", 0.1006, 0.9139, 0.9382], ["O", 0.775, 0.9002, 0.8722], ["Pr", 0.7858, 0.6745, 0.7403], ["O", 0.3826, 0.3829, 0.6348], ["Si", 0.2046, 0.9085, 0.672], ["O", 0.2866, 0.6613, 0.9609], ["O", 0.4357, 0.5647, 0.6764], ["O", 0.3269, 0.0493, 0.8474], ["O", 0.9746, 0.0541, 0.7734], ["Pr", 0.1564, 0.0984, 0.8347], ["O", 0.4405, 0.3517, 0.758], ["Pr", 0.2741, 0.2599, 0.9269], ["O", 0.8262, 0.9511, 0.6849], ["O", 0.2942, 0.6749, 0.7447], ["O", 0.249, 0.688, 0.8567], ["O", 0.7757, 0.6479, 0.9624], ["Si", 0.4223, 0.413, 0.6684], ["O", 0.199, 0.0413, 0.6856], ["Pr", 0.1993, 0.8518, 0.8772], ["O", 0.0984, 0.5337, 0.6848], ["Si", 0.7545, 0.896, 0.8382], ["Si", 0.7241, 0.5357, 0.666], ["O", 0.5316, 0.957, 0.7312], ["O", 0.9771, 0.4919, 0.7644], ["O", 0.0208, 0.8342, 0.8491], ["Si", 0.2922, 0.4207, 0.8729], ["O", 0.7601, 0.6903, 0.6792], ["O", 0.8468, 0.5108, 0.6775], ["O", 0.5928, 0.8442, 0.832], ["Pr", 0.5206, 0.7415, 0.8823], ["O", 0.9516, 0.2767, 0.7306], ["O", 0.0707, 0.7586, 0.6807], ["Si", 0.5021, 0.4381, 0.7878], ["O", 0.948, 0.6815, 0.8019], ["O", 0.2895, 0.4679, 0.9055], ["O", 0.3565, 0.6748, 0.6372], ["Si", 0.2793, 0.1641, 0.709], ["O", 0.9812, 0.4767, 0.8388], ["Pr", 0.042, 0.3814, 0.9333], ["O", 0.18, 0.3245, 0.9619], ["O", 0.286, 0.2701, 0.8723], ["Si", 0.6409, 0.6613, 0.9499], ["O", 0.6754, 0.3368, 0.9597], ["Si", 0.5467, 0.3056, 0.7423], ["Si", 0.7925, 0.8348, 0.6621], ["Pr", 0.1543, 0.746, 0.7713], ["O", 0.6273, 0.9584, 0.9107], ["O", 0.7738, 0.5719, 0.8455], ["O", 0.2121, 0.9237, 0.6377], ["O", 0.8662, 0.1595, 0.9577], ["Si", 0.2338, 0.7381, 0.9398], ["O", 0.991, 0.1902, 0.9014], ["Si", 0.1477, 0.5423, 0.8413], ["O", 0.0236, 0.6003, 0.6348], ["O", 0.6751, 0.4414, 0.7286], ["O", 0.6264, 0.0893, 0.6846], ["O", 0.7138, 0.5485, 0.6317], ["Pr", 0.8545, 0.5545, 0.9251], ["O", 0.3045, 0.3084, 0.6917], ["Pr", 0.8475, 0.9839, 0.9243], ["O", 0.6502, 0.6798, 0.9156], ["Si", 0.8872, 0.7198, 0.8304], ["O", 0.5351, 0.1299, 0.9198], ["O", 0.4804, 0.3341, 0.8143], ["O", 0.1726, 0.1345, 0.7353], ["O", 0.5997, 0.2417, 0.7676], ["O", 0.1742, 0.8348, 0.9582], ["Pr", 0.8678, 0.2546, 0.8656], ["O", 0.6409, 0.2643, 0.6398], ["Pr", 0.7758, 0.0342, 0.7242], ["O", 0.9737, 0.8034, 0.9189], ["Pr", 0.5589, 0.3729, 0.8624], ["O", 0.5288, 0.9887, 0.636], ["O", 0.6652, 0.549, 0.7838], ["Si", 0.9937, 0.3565, 0.7604], ["O", 0.5211, 0.9778, 0.9634], ["Si", 0.2407, 0.4329, 0.7945], ["O", 0.0507, 0.9979, 0.9596], ["O", 0.411, 0.5207, 0.7897], ["Pr", 0.5076, 0.7871, 0.7734], ["Pr", 0.7964, 0.4315, 0.8022], ["O", 0.4939, 0.8096, 0.6863], ["O", 0.676, 0.7909, 0.741], ["Si", 0.5389, 0.2528, 0.9399], ["Si", 0.8698, 0.0919, 0.7913], ["O", 0.2141, 0.0189, 0.9155], ["O", 0.1542, 0.4127, 0.8576], ["O", 0.807, 0.1553, 0.6401], ["O", 0.398, 0.1906, 0.9605], ["O", 0.531, 0.3532, 0.9153], ["Si", 0.6547, 0.1308, 0.6502], ["O", 0.1197, 0.6516, 0.9157], ["O", 0.2026, 0.034, 0.7875], ["O", 0.6351, 0.7812, 0.6433], ["O", 0.2095, 0.5503, 0.8086], ["O", 0.8625, 0.3766, 0.9012], ["Si", 0.5219, 0.9838, 0.9299], ["Si", 0.0986, 0.0206, 0.7616], ["O", 0.1614, 0.3994, 0.7634], ["O", 0.9722, 0.5125, 0.962], ["O", 0.8988, 0.8737, 0.6356], ["O", 0.0302, 0.864, 0.7485], ["Si", 0.4889, 0.9469, 0.6984], ["Pr", 0.4693, 0.0916, 0.8066], ["O", 0.5677, 0.422, 0.6759], ["O", 0.6729, 0.2545, 0.8383], ["O", 0.3661, 0.8519, 0.919]]}, "structure_after_r2scan": {"lattice_angstrom": [[9.567, 5.524, 0.0], [-9.567, 5.524, 0.0], [0.0, 0.0, 46.72]], "sites_fractional": [["Ga", 0.0055, 0.5148, 0.6014], ["Ga", 0.1668, 0.8335, 0.6041], ["Ga", 0.9861, 0.9813, 0.603], ["Ga", 0.172, 0.3339, 0.5966], ["Ga", 0.3373, 0.6692, 0.5987], ["Ga", 0.3312, 0.1554, 0.5988], ["Ga", 0.4971, 0.4898, 0.6028], ["Ga", 0.6641, 0.8297, 0.6007], ["Ga", 0.504, 0.9987, 0.5982], ["Ga", 0.6672, 0.3283, 0.6023], ["Ga", 0.8262, 0.6573, 0.6015], ["Ga", 0.8318, 0.1673, 0.6013], ["N", 0.1741, 0.6733, 0.5863], ["N", 0.3346, 0.9953, 0.5858], ["N", 0.1604, 0.1571, 0.5903], ["N", 0.3357, 0.4993, 0.5862], ["N", 0.5039, 0.8322, 0.5854], ["N", 0.4978, 0.3262, 0.5878], ["N", 0.6598, 0.6623, 0.5872], ["N", 0.8316, 0.9989, 0.5877], ["N", 0.6699, 0.1672, 0.585], ["N", 0.8319, 0.494, 0.5867], ["N", 0.9976, 0.8241, 0.5877], ["N", 0.0046, 0.3391, 0.5895], ["Ga", 0.1677, 0.6686, 0.5451], ["Ga", 0.3333, 0.9982, 0.5446], ["Ga", 0.1652, 0.1638, 0.545], ["Ga", 0.3354, 0.5016, 0.5445], ["Ga", 0.5013, 0.8336, 0.5444], ["Ga", 0.5012, 0.3333, 0.5455], ["Ga", 0.6657, 0.6663, 0.5455], ["Ga", 0.8324, 0.9997, 0.5456], ["Ga", 0.667, 0.1674, 0.5446], ["Ga", 0.8326, 0.4988, 0.5454], ["Ga", 0.9999, 0.8311, 0.5459], ["Ga", 0.999, 0.3346, 0.5456], ["N", 0.0, 0.5, 0.5313], ["N", 0.1667, 0.8333, 0.5313], ["N", 0.0, 0.0, 0.5313], ["N", 0.1667, 0.3333, 0.5313], ["N", 0.3333, 0.6667, 0.5313], ["N", 0.3333, 0.1667, 0.5313], ["N", 0.5, 0.5, 0.5313], ["N", 0.6667, 0.8333, 0.5313], ["N", 0.5, 0.0, 0.5313], ["N", 0.6667, 0.3333, 0.5313], ["N", 0.8333, 0.6667, 0.5313], ["N", 0.8333, 0.1667, 0.5313], ["Ga", 0.0, 0.5, 0.4894], ["Ga", 0.1667, 0.8333, 0.4894], ["Ga", 0.0, 0.0, 0.4894], ["Ga", 0.1667, 0.3333, 0.4894], ["Ga", 0.3333, 0.6667, 0.4894], ["Ga", 0.3333, 0.1667, 0.4894], ["Ga", 0.5, 0.5, 0.4894], ["Ga", 0.6667, 0.8333, 0.4894], ["Ga", 0.5, 0.0, 0.4894], ["Ga", 0.6667, 0.3333, 0.4894], ["Ga", 0.8333, 0.6667, 0.4894], ["Ga", 0.8333, 0.1667, 0.4894], ["N", 0.1667, 0.6667, 0.4757], ["N", 0.3333, 1.0, 0.4757], ["N", 0.1667, 0.1667, 0.4757], ["N", 0.3333, 0.5, 0.4757], ["N", 0.5, 0.8333, 0.4757], ["N", 0.5, 0.3333, 0.4757], ["N", 0.6667, 0.6667, 0.4757], ["N", 0.8333, 1.0, 0.4757], ["N", 0.6667, 0.1667, 0.4757], ["N", 0.8333, 0.5, 0.4757], ["N", 0.0, 0.8333, 0.4757], ["N", 1.0, 0.3333, 0.4757], ["Ga", 0.1667, 0.6667, 0.4338], ["Ga", 0.3333, 1.0, 0.4338], ["Ga", 0.1667, 0.1667, 0.4338], ["Ga", 0.3333, 0.5, 0.4338], ["Ga", 0.5, 0.8333, 0.4338], ["Ga", 0.5, 0.3333, 0.4338], ["Ga", 0.6667, 0.6667, 0.4338], ["Ga", 0.8333, 1.0, 0.4338], ["Ga", 0.6667, 0.1667, 0.4338], ["Ga", 0.8333, 0.5, 0.4338], ["Ga", 0.0, 0.8333, 0.4338], ["Ga", 1.0, 0.3333, 0.4338], ["N", 0.0, 0.5, 0.4201], ["N", 0.1667, 0.8333, 0.4201], ["N", 0.0, 0.0, 0.4201], ["N", 0.1667, 0.3333, 0.4201], ["N", 0.3333, 0.6667, 0.4201], ["N", 0.3333, 0.1667, 0.4201], ["N", 0.5, 0.5, 0.4201], ["N", 0.6667, 0.8333, 0.4201], ["N", 0.5, 0.0, 0.4201], ["N", 0.6667, 0.3333, 0.4201], ["N", 0.8333, 0.6667, 0.4201], ["N", 0.8333, 0.1667, 0.4201], ["Ga", 0.0, 0.5, 0.3782], ["Ga", 0.1667, 0.8333, 0.3782], ["Ga", 0.0, 0.0, 0.3782], ["Ga", 0.1667, 0.3333, 0.3782], ["Ga", 0.3333, 0.6667, 0.3782], ["Ga", 0.3333, 0.1667, 0.3782], ["Ga", 0.5, 0.5, 0.3782], ["Ga", 0.6667, 0.8333, 0.3782], ["Ga", 0.5, 0.0, 0.3782], ["Ga", 0.6667, 0.3333, 0.3782], ["Ga", 0.8333, 0.6667, 0.3782], ["Ga", 0.8333, 0.1667, 0.3782], ["N", 0.1667, 0.6667, 0.3645], ["N", 0.3333, 1.0, 0.3645], ["N", 0.1667, 0.1667, 0.3645], ["N", 0.3333, 0.5, 0.3645], ["N", 0.5, 0.8333, 0.3645], ["N", 0.5, 0.3333, 0.3645], ["N", 0.6667, 0.6667, 0.3645], ["N", 0.8333, 1.0, 0.3645], ["N", 0.6667, 0.1667, 0.3645], ["N", 0.8333, 0.5, 0.3645], ["N", 0.0, 0.8333, 0.3645], ["N", 1.0, 0.3333, 0.3645], ["H", 0.3333, 1.0, 0.3427], ["H", 0.1667, 0.1667, 0.3427], ["H", 0.3333, 0.5, 0.3427], ["H", 0.5, 0.8333, 0.3427], ["H", 0.6667, 0.6667, 0.3427], ["H", 0.6667, 0.1667, 0.3427], ["H", 0.8333, 0.5, 0.3427], ["H", 0.0, 0.8333, 0.3427], ["H", 1.0, 0.3333, 0.3427], ["Ga", 0.9953, 0.5029, 0.0002], ["Ga", 0.1656, 0.8344, 0.0012], ["Ga", 0.0037, 0.0026, 0.9992], ["Ga", 0.1662, 0.3343, 0.9996], ["Ga", 0.3287, 0.6687, 0.9992], ["Ga", 0.3439, 0.1742, 0.9995], ["Ga", 0.4972, 0.505, 0.0007], ["Ga", 0.6664, 0.8367, 0.0015], ["Ga", 0.5034, 0.001, 0.0014], ["Ga", 0.6701, 0.3375, 0.9997], ["Ga", 0.8231, 0.6654, 0.0007], ["Ga", 0.8371, 0.1683, 0.9956], ["N", 0.1641, 0.6695, 0.0142], ["N", 0.3339, 0.0023, 0.0129], ["N", 0.172, 0.1674, 0.0128], ["N", 0.33, 0.5035, 0.0136], ["N", 0.4972, 0.8317, 0.0142], ["N", 0.5042, 0.3404, 0.0138], ["N", 0.6628, 0.6692, 0.0156], ["N", 0.8377, 0.0035, 0.0128], ["N", 0.6711, 0.1701, 0.0127], ["N", 0.83, 0.5037, 0.0144], ["N", 0.9971, 0.8321, 0.0127], ["N", 0.999, 0.3355, 0.0129], ["Ga", 0.1663, 0.6665, 0.0556], ["Ga", 0.3336, 0.0007, 0.0554], ["Ga", 0.1676, 0.167, 0.055], ["Ga", 0.3327, 0.5007, 0.0552], ["Ga", 0.4992, 0.8322, 0.0557], ["Ga", 0.5011, 0.3348, 0.0555], ["Ga", 0.666, 0.6668, 0.0563], ["Ga", 0.8343, 0.0015, 0.0548], ["Ga", 0.6688, 0.1679, 0.0548], ["Ga", 0.8327, 0.5004, 0.0556], ["Ga", 0.9991, 0.833, 0.0552], ["Ga", 0.9993, 0.333, 0.0546], ["N", 0.0, 0.5, 0.0693], ["N", 0.1667, 0.8333, 0.0693], ["N", 0.0, 0.0, 0.0693], ["N", 0.1667, 0.3333, 0.0693], ["N", 0.3333, 0.6667, 0.0693], ["N", 0.3333, 0.1667, 0.0693], ["N", 0.5, 0.5, 0.0693], ["N", 0.6667, 0.8333, 0.0693], ["N", 0.5, 0.0, 0.0693], ["N", 0.6667, 0.3333, 0.0693], ["N", 0.8333, 0.6667, 0.0693], ["N", 0.8333, 0.1667, 0.0693], ["Ga", 0.0, 0.5, 0.1112], ["Ga", 0.1667, 0.8333, 0.1112], ["Ga", 0.0, 0.0, 0.1112], ["Ga", 0.1667, 0.3333, 0.1112], ["Ga", 0.3333, 0.6667, 0.1112], ["Ga", 0.3333, 0.1667, 0.1112], ["Ga", 0.5, 0.5, 0.1112], ["Ga", 0.6667, 0.8333, 0.1112], ["Ga", 0.5, 0.0, 0.1112], ["Ga", 0.6667, 0.3333, 0.1112], ["Ga", 0.8333, 0.6667, 0.1112], ["Ga", 0.8333, 0.1667, 0.1112], ["N", 0.1667, 0.6667, 0.1249], ["N", 0.3333, 1.0, 0.1249], ["N", 0.1667, 0.1667, 0.1249], ["N", 0.3333, 0.5, 0.1249], ["N", 0.5, 0.8333, 0.1249], ["N", 0.5, 0.3333, 0.1249], ["N", 0.6667, 0.6667, 0.1249], ["N", 0.8333, 1.0, 0.1249], ["N", 0.6667, 0.1667, 0.1249], ["N", 0.8333, 0.5, 0.1249], ["N", 0.0, 0.8333, 0.1249], ["N", 1.0, 0.3333, 0.1249], ["Ga", 0.1667, 0.6667, 0.1668], ["Ga", 0.3333, 1.0, 0.1668], ["Ga", 0.1667, 0.1667, 0.1668], ["Ga", 0.3333, 0.5, 0.1668], ["Ga", 0.5, 0.8333, 0.1668], ["Ga", 0.5, 0.3333, 0.1668], ["Ga", 0.6667, 0.6667, 0.1668], ["Ga", 0.8333, 1.0, 0.1668], ["Ga", 0.6667, 0.1667, 0.1668], ["Ga", 0.8333, 0.5, 0.1668], ["Ga", 0.0, 0.8333, 0.1668], ["Ga", 1.0, 0.3333, 0.1668], ["N", 0.0, 0.5, 0.1805], ["N", 0.1667, 0.8333, 0.1805], ["N", 0.0, 0.0, 0.1805], ["N", 0.1667, 0.3333, 0.1805], ["N", 0.3333, 0.6667, 0.1805], ["N", 0.3333, 0.1667, 0.1805], ["N", 0.5, 0.5, 0.1805], ["N", 0.6667, 0.8333, 0.1805], ["N", 0.5, 0.0, 0.1805], ["N", 0.6667, 0.3333, 0.1805], ["N", 0.8333, 0.6667, 0.1805], ["N", 0.8333, 0.1667, 0.1805], ["Ga", 0.0, 0.5, 0.2224], ["Ga", 0.1667, 0.8333, 0.2224], ["Ga", 0.0, 0.0, 0.2224], ["Ga", 0.1667, 0.3333, 0.2224], ["Ga", 0.3333, 0.6667, 0.2224], ["Ga", 0.3333, 0.1667, 0.2224], ["Ga", 0.5, 0.5, 0.2224], ["Ga", 0.6667, 0.8333, 0.2224], ["Ga", 0.5, 0.0, 0.2224], ["Ga", 0.6667, 0.3333, 0.2224], ["Ga", 0.8333, 0.6667, 0.2224], ["Ga", 0.8333, 0.1667, 0.2224], ["N", 0.1667, 0.6667, 0.2361], ["N", 0.3333, 1.0, 0.2361], ["N", 0.1667, 0.1667, 0.2361], ["N", 0.3333, 0.5, 0.2361], ["N", 0.5, 0.8333, 0.2361], ["N", 0.5, 0.3333, 0.2361], ["N", 0.6667, 0.6667, 0.2361], ["N", 0.8333, 1.0, 0.2361], ["N", 0.6667, 0.1667, 0.2361], ["N", 0.8333, 0.5, 0.2361], ["N", 0.0, 0.8333, 0.2361], ["N", 1.0, 0.3333, 0.2361], ["H", 0.3333, 1.0, 0.2579], ["H", 0.1667, 0.1667, 0.2579], ["H", 0.3333, 0.5, 0.2579], ["H", 0.5, 0.8333, 0.2579], ["H", 0.6667, 0.6667, 0.2579], ["H", 0.6667, 0.1667, 0.2579], ["H", 0.8333, 0.5, 0.2579], ["H", 0.0, 0.8333, 0.2579], ["H", 1.0, 0.3333, 0.2579], ["Si", 0.0238, 0.6219, 0.6694], ["O", 0.9223, 0.2847, 0.7908], ["O", 0.6688, 0.8206, 0.9623], ["O", 0.4368, 0.2157, 0.7204], ["Si", 0.4814, 0.7314, 0.6601], ["O", 0.8042, 0.828, 0.8182], ["O", 0.723, 0.0385, 0.7775], ["O", 0.8645, 0.0808, 0.8266], ["O", 0.498, 0.5339, 0.9616], ["O", 0.3474, 0.9493, 0.6866], ["O", 0.3656, 0.899, 0.7915], ["Pr", 0.2412, 0.5277, 0.7158], ["O", 0.1883, 0.3192, 0.812], ["O", 0.4343, 0.5419, 0.8601], ["Si", 0.0946, 0.9233, 0.9378], ["O", 0.7601, 0.9054, 0.871], ["Pr", 0.7915, 0.704, 0.7459], ["O", 0.3887, 0.4014, 0.6364], ["Si", 0.2111, 0.9379, 0.6713], ["O", 0.2872, 0.6754, 0.9608], ["O", 0.4425, 0.5862, 0.6779], ["O", 0.3188, 0.0675, 0.8488], ["O", 0.981, 0.0792, 0.7753], ["Pr", 0.1516, 0.1204, 0.835], ["O", 0.4415, 0.3807, 0.7584], ["Pr", 0.2872, 0.2816, 0.9268], ["O", 0.8285, 0.9727, 0.6853], ["O", 0.2969, 0.6986, 0.7457], ["O", 0.2534, 0.7133, 0.8581], ["O", 0.772, 0.6551, 0.9617], ["Si", 0.4304, 0.4354, 0.6698], ["O", 0.2055, 0.0683, 0.6859], ["Pr", 0.189, 0.8712, 0.8777], ["O", 0.1108, 0.5616, 0.6846], ["Si", 0.7479, 0.9134, 0.837], ["Si", 0.7328, 0.558, 0.6678], ["O", 0.5301, 0.9778, 0.7313], ["O", 0.9766, 0.5146, 0.7653], ["O", 0.0155, 0.8596, 0.8481], ["Si", 0.2822, 0.435, 0.8738], ["O", 0.7681, 0.7119, 0.6806], ["O", 0.8579, 0.5334, 0.6779], ["O", 0.5866, 0.8618, 0.8301], ["Pr", 0.5117, 0.7612, 0.8802], ["O", 0.9459, 0.2925, 0.7324], ["O", 0.0794, 0.7854, 0.6789], ["Si", 0.4976, 0.4617, 0.7889], ["O", 0.9435, 0.7053, 0.8006], ["O", 0.2743, 0.4747, 0.9067], ["O", 0.361, 0.6867, 0.6372], ["Si", 0.2851, 0.1892, 0.71], ["O", 0.983, 0.5098, 0.8393], ["Pr", 0.0302, 0.3766, 0.9316], ["O", 0.1723, 0.3255, 0.9612], ["O", 0.276, 0.2845, 0.8731], ["Si", 0.6372, 0.6698, 0.9489], ["O", 0.6778, 0.3458, 0.9597], ["Si", 0.5516, 0.3373, 0.7432], ["Si", 0.7985, 0.8547, 0.6633], ["Pr", 0.1556, 0.7665, 0.772], ["O", 0.617, 0.9607, 0.9116], ["O", 0.7714, 0.5964, 0.8448], ["O", 0.218, 0.9561, 0.6364], ["O", 0.8618, 0.162, 0.9573], ["Si", 0.2276, 0.7439, 0.9392], ["O", 0.9693, 0.194, 0.898], ["Si", 0.1484, 0.5696, 0.8421], ["O", 0.032, 0.6232, 0.6342], ["O", 0.6797, 0.4744, 0.7298], ["O", 0.6317, 0.1052, 0.6847], ["O", 0.7219, 0.5665, 0.6333], ["Pr", 0.8614, 0.5653, 0.9265], ["O", 0.3107, 0.3339, 0.6931], ["Pr", 0.8359, 0.9866, 0.9223], ["O", 0.6431, 0.6931, 0.9149], ["Si", 0.8836, 0.7434, 0.8293], ["O", 0.5322, 0.1387, 0.9199], ["O", 0.4684, 0.3551, 0.8152], ["O", 0.1773, 0.1581, 0.7362], ["O", 0.6023, 0.2746, 0.7692], ["O", 0.1655, 0.84, 0.9577], ["Pr", 0.8693, 0.2823, 0.863], ["O", 0.6402, 0.273, 0.6399], ["Pr", 0.7716, 0.0538, 0.7249], ["O", 0.9782, 0.8133, 0.9163], ["Pr", 0.5603, 0.4009, 0.8622], ["O", 0.5336, 0.998, 0.6362], ["O", 0.6621, 0.5701, 0.7861], ["Si", 0.9929, 0.3789, 0.7613], ["O", 0.5101, 0.9822, 0.9634], ["Si", 0.2398, 0.4596, 0.7953], ["O", 0.03, 0.9919, 0.9593], ["O", 0.4107, 0.549, 0.7904], ["Pr", 0.5075, 0.8148, 0.775], ["Pr", 0.7954, 0.4548, 0.8021], ["O", 0.4902, 0.8262, 0.6864], ["O", 0.679, 0.8181, 0.7428], ["Si", 0.5422, 0.2647, 0.9396], ["Si", 0.8725, 0.1169, 0.7919], ["O", 0.2116, 0.0372, 0.9169], ["O", 0.1481, 0.4361, 0.8585], ["O", 0.8109, 0.1695, 0.64], ["O", 0.4016, 0.2054, 0.9604], ["O", 0.5363, 0.3676, 0.9152], ["Si", 0.6581, 0.142, 0.6502], ["O", 0.1122, 0.6539, 0.9157], ["O", 0.2106, 0.0663, 0.7888], ["O", 0.6397, 0.7971, 0.6441], ["O", 0.2092, 0.5779, 0.8093], ["O", 0.8516, 0.3856, 0.9011], ["Si", 0.5123, 0.99, 0.9298], ["Si", 0.105, 0.0473, 0.7629], ["O", 0.1617, 0.4246, 0.7637], ["O", 0.9736, 0.5139, 0.9621], ["O", 0.9055, 0.8918, 0.637], ["O", 0.0383, 0.8895, 0.7504], ["Si", 0.4903, 0.9663, 0.6984], ["Pr", 0.4596, 0.1201, 0.8074], ["O", 0.5753, 0.4428, 0.677], ["O", 0.6674, 0.2786, 0.8381], ["O", 0.3557, 0.8624, 0.9183]]}, "definitions": "The barrier for holes is the channel's valence edge less the insulator's, and that for electrons is the insulator's conduction edge less the channel's. By our own rule, the glass's valence edge passes over one filled level for every 20 anions, which in oxides usually puts it 0.2 to 0.7 eV under the highest, and with nitrogen can put it further. Its conduction edge passes over up to as many empty levels that are spread over fewer than ten atoms.", "run_times": ["r²SCAN and HSE06 on the channel's crystal in our DFT code (4 atoms): 11 s on 16 vCPUs (Intel Xeon).", "melt, quench and vibrations of the glass with PET-MAD, 6 runs (112 atoms): 1,250 to 3,687 s each on 4 vCPUs (AMD EPYC, Intel Xeon).", "r²SCAN relaxation of the glass in our DFT code, 6 runs (112 atoms): 266 to 708 s each on 16 vCPUs (Intel Xeon).", "levels of the glass in our DFT code, once with HSE06 and twice with dielectric-dependent PBE0, 6 runs (112 atoms): 241 to 460 s each on 16 vCPUs (AMD EPYC, Intel Xeon).", "melt and quench of the insulator on the channel with PET-MAD, 10 runs (289 atoms): 926 to 1,959 s each on 16 vCPUs (AMD EPYC, Intel Xeon).", "r²SCAN relaxation of the stack in our DFT code, 10 runs (379 atoms): 460 to 1,160 s each on 16 vCPUs (AMD EPYC, Intel Xeon)."]}